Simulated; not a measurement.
{"formula": "Cs2RbMn2Br7", "space_group": "I4/mmm", "property": "magnetic ground state among collinear orders", "method": {"name": "r²SCAN+U+rVV10 (U = 1.7 eV on Mn)", "program": "dft", "known_error": "On oxides and halides with a U in our tests, it told rightly whether a magnet has a net moment or is an antiferromagnet in 158 of 184, missed measured ordered moments by 0.3 μB on average, and gave an order to 10 of 11 that really have none. Its competing phases and elements may have used any of our builds. Put on one zero, their energies agreed within 0.13 meV per atom in nine of ten, but about one magnetic run in fifty ended in another state."}, "notes": ["The moments are spins alone, and a site's is that within a sphere whose radius is about 0.4 of its atom's shortest bond.", "In our tests on five chlorides and bromides, the gap in r²SCAN with a U was up to 1.5 eV too narrow."], "caution": "Some of these results are doubtful; see the notes after them.", "values": {"magnetic_order": "antiferromagnetic", "kind_of_order_is_decided_in_this_method": true, "net_moment_μB_per_formula_unit": 0.0, "site_moments_μB": {"Mn": [4.51, -4.51]}, "list_of_orders": [{"order": "the ground state's order (spins opposed in all of the Mn–Mn pairs at 5.36 Å, all at 5.43 Å and half at 9.40 Å)", "energy_meV_per_magnetic_atom": -29}, {"order": "spins opposed in all of the Mn–Mn pairs at 5.36 Å, none at 5.43 Å and half at 9.40 Å", "energy_meV_per_magnetic_atom": -27}, {"order": "spins opposed in half of the Mn–Mn pairs at 5.36 Å, all at 5.43 Å and half at 9.40 Å", "energy_meV_per_magnetic_atom": -19.9}, {"order": "spins opposed in half of the Mn–Mn pairs at 5.36 Å, none at 5.43 Å and half at 9.40 Å", "energy_meV_per_magnetic_atom": -15.2}, {"order": "parallel spins", "energy_meV_per_magnetic_atom": 0}]}, "structure": {"cell": {"a": 5.361, "c": 28.07}, "sites": [["Cs", "4e", 0, 0, 0.1809], ["Rb", "2a", 0, 0, 0], ["Mn", "4e", 0, 0, 0.4033], ["Br", "2b", 0, 0, 0.5], ["Br", "4e", 0, 0, 0.3089], ["Br", "8g", 0, 0.5, 0.0916]], "relaxed_in": "r²SCAN+U+rVV10 (U = 1.7 eV on Mn)", "starting_structure": "a calculated one from the Alexandria database"}, "ground_state": {"method": "r²SCAN+U+rVV10", "program": "dft", "energy_above_hull_meV_per_atom": 24}, "notes_on_the_results": {"notes": ["By their coarse meshes of k-points, the list's energies can be several meV off.", "Spins are opposed in all of the Mn–Mn pairs at 5.36 Å and in all at 5.43 Å. The pairs that Br bridges at over 140° are Mn–Br–Mn at 5.36 Å (174°) and 5.43 Å (180°), all opposed.", "This is the lowest state found from eight collinear starts. The list's distances and energies, per Mn, are from rougher runs with fewer k-points, on the structure relaxed from parallel spins. With the full k-points, and relaxed only where that promised a gain, this state lies 29 meV per Mn below parallel spins. Relaxing this order promised next to no gain, so its structure is the one to which the parallel start relaxed. The list leaves out further states, from −7.7 up."]}}